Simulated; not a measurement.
{"formula": "MoPd12Zn3", "space_group": "P4/mmm", "property": "relaxed structure and formation energy", "method": {"name": "r²SCAN", "program": "dft", "known_error": "On alloys and other crystals with few anions or none in our tests, it missed measured formation enthalpies by 0.05 eV per atom and volumes by 1.5% on average. Its competing phases and elements may have used any of our builds. Put on one zero, their energies agreed within 0.13 meV per atom in nine of ten, but about one magnetic run in fifty ended in another state."}, "notes": ["A learned potential took the relaxation's first steps, and DFT finished it. No distortion of lower symmetry was looked for, except any that an order of spins or orbitals brings, so the crystal may be unstable against one.", "The hull is built from a list of measured and predicted phases of these elements, in the same method. Most of those were relaxed by a learned potential and then loosely by DFT, which in a few left the potential's cell as it was.", "In our tests the cohesive energies of 22 transition metals missed by 0.4 eV per atom on average, and a compound carries its elements' errors in proportion.", "The states at the Fermi level are averaged over about 0.1 eV.", "A label such as Pd1 counts that element's sites, in the structure's order.", "The formation energy is relative to bcc Mo, fcc Pd (ferromagnetic in r²SCAN, unlike the real metal; the moments lower that metal by about 10 meV per Pd atom) and hcp Zn.", "Our list of phases has no other structure of this formula, so none was compared."], "structure": {"cell": {"a": 3.865, "c": 15.653}, "sites": [["Mo", "1a", 0, 0, 0], ["Pd", "1c", 0.5, 0.5, 0], ["Pd", "1d", 0.5, 0.5, 0.5], ["Pd", "2h", 0.5, 0.5, 0.2485], ["Pd", "4i", 0, 0.5, 0.1224], ["Pd", "4i", 0, 0.5, 0.3753], ["Zn", "1b", 0, 0, 0.5], ["Zn", "2g", 0, 0, 0.2544]], "relaxed_in": "r²SCAN", "before_relaxation": {"source": "a calculated one from the Alexandria database", "space_group": "P4/mmm", "cell": {"a": 3.908, "c": 15.783}, "sites": [["Mo", "1a", 0, 0, 0], ["Pd", "1c", 0.5, 0.5, 0], ["Pd", "1d", 0.5, 0.5, 0.5], ["Pd", "2h", 0.5, 0.5, 0.2484], ["Pd", "4i", 0, 0.5, 0.1221], ["Pd", "4i", 0, 0.5, 0.3753], ["Zn", "1b", 0, 0, 0.5], ["Zn", "2g", 0, 0, 0.2542]]}}, "values": {"formation_energy_eV_per_atom": -0.266, "energy_above_hull_meV_per_atom": 43, "cohesive_energy_eV_per_atom": 3.97, "band_gap_eV": 0.0, "states_at_fermi_level_per_eV_per_atom": 0.73, "unenhanced_sommerfeld_coefficient_mJ_per_K2_per_mol_of_atoms": 1.73, "density_g_per_cm3": 11.14, "volume_Å3_per_atom": 14.62, "magnetic_order": "none", "dimensions_of_bonding": 3, "is_polar": false, "nearest_neighbours_Å": {"Pd–Zn": 2.7, "Mo–Pd": 2.72, "Pd–Pd": 2.72}, "neighbours": {"Mo": "12 Pd (8 at 2.72 and 4 at 2.73 Å) [cuboctahedron]", "Pd1": "8 Pd at 2.72 Å and 4 Mo at 2.73 Å [cuboctahedron]", "Pd2, Pd3 and Pd5": "4 Zn at 2.70 to 2.75 Å and 8 Pd at 2.73 to 2.77 Å [cuboctahedron]", "Pd4": "2 Mo at 2.72 Å, 8 Pd (2 at 2.72, 4 at 2.73 and 2 at 2.76 Å) and 2 Zn at 2.83 Å [cuboctahedron]", "Zn1 and Zn2": "12 Pd at 2.70 to 2.83 Å [cuboctahedron]"}, "shortest_distances_of_other_pairs_Å": {"Zn–Zn": 3.84, "Mo–Mo": 3.87, "Mo–Zn": 3.98}, "lowest_mixture_of_other_formulas": [{"formula": "Pd2Zn", "space_group": "Pnma", "share_of_atoms": 0.562, "formation_energy_eV_per_atom": -0.48, "structure_is_from": "the Materials Project"}, {"formula": "MoPd8", "space_group": "I4/mmm", "share_of_atoms": 0.375, "formation_energy_eV_per_atom": -0.092, "structure_is_from": "Alexandria"}, {"formula": "MoPd2", "space_group": "Immm", "share_of_atoms": 0.062, "formation_energy_eV_per_atom": -0.079, "structure_is_from": "the Materials Project"}], "energy_above_that_mixture_meV_per_atom": 43}, "notes_on_the_results": {"notes": ["No lower state came from starting with parallel or opposed spins."]}, "run_times": {"relaxation_and_ground_state": ["The learned potential PET-MAD, first guess at the structure, which DFT may not use (16 atoms): 14 s on 4 vCPUs (AMD EPYC).", "r²SCAN single point, 5 runs (16 atoms): from 14 s (196 k-points, light settings) to 35 s (36 k-points, spin-polarised) on 4 vCPUs (Intel Xeon), summing to 1.7 min.", "r²SCAN single point, 7 runs: from 15 s (16 atoms, 243 k-points, spin-polarised, light settings) to 35 s (32 atoms, 128 k-points, spin-polarised, light settings) on 16 vCPUs, summing to 2.8 min.", "r²SCAN relaxation (16 atoms, 196 k-points, 5 steps): 10 s on 16 vCPUs (Intel Xeon).", "r²SCAN single point with band energies (16 atoms, 196 k-points, bands at 111 k-points): 21 s on 16 vCPUs (Intel Xeon).", "Together these used 60 vCPU-minutes."]}}